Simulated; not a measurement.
{"formula": "Ba2CaPt7B2", "space_group": "R-3m", "property": "surface energy and work function", "of": {"face": "(1 0 -1 1)", "terminations": ["Ca, with Pt at 0.31 Å beneath it as cut", "Pt, with Ba at 0.36 Å beneath it as cut"]}, "method": {"name": "r²SCAN on a slab", "program": "dft", "known_error": "In our r²SCAN tests, work functions were 0.2 eV too low on average and up to 0.7 (37 faces of 16 crystals), and five elements' mean surface energies within 21% of measurement; compounds' are untested."}, "notes": ["The surface stress is rough: in our test on one face of a metal, it went from 0.8 to 1.9 N/m with the mesh and the thickness.", "The slab's two sides differ, so its energy and stress are their means, and any pair of numbers is in the order of the terminations.", "The slab is bare and stoichiometric. A learned potential (PET-OMat) chose its cut and starting positions, from which r²SCAN relaxed it, with its middle held. A reconstruction may have been missed, and no other thickness was tried.", "The values leave out spin–orbit coupling."], "structure": {"cell": {"a": 5.596, "c": 23.697}, "sites": [["Ba", "6c", 0, 0, 0.1424], ["Ca", "3a", 0, 0, 0], ["Pt", "3b", 0, 0, 0.5], ["Pt", "18h", 0.1647, 0.8353, 0.3953], ["B", "6c", 0, 0, 0.3306]], "relaxed_in": "r²SCAN", "starting_structure": "a calculated one from the Open Quantum Materials Database", "slab": {"atoms": 36, "thickness_A": 14.2, "surface_cell": {"a": 5.6, "b": 8.53, "gamma": 109.1}}}, "values": {"mean_surface_energy_J_per_m2": 1.31, "work_function_eV": [2.83, 3.05], "mean_tensile_surface_stress_averaged_over_directions_N_per_m": 2.5, "outer_atoms_move_out_from_slab_middle_A": [{"Ca": -0.23}, {"Pt": -0.21}]}, "ground_state": {"method": "r²SCAN", "program": "dft", "energy_above_hull_meV_per_atom": 0, "magnetic_order": "none"}, "notes_on_the_results": {"notes": ["The cut breaks 17.7 Ba–Pt (3.28 to 3.46 Å), 13.3 Ca–Pt (3.16 Å), 11.1 Pt–Pt (2.83 to 2.94 Å), 6.6 Ca–B (3.23 Å), 4.4 Ba–Ba (3.43 Å), 4.4 Pt–B (2.16 Å) and 2.2 Ba–Ca (3.38 Å) bonds per nm², for the two new faces together.", "Another cut of this face gives 1.27 J/m², as the mean of its two sides.", "Another cut of this face gives 1.28 J/m²."]}, "run_times": {"this_property": ["The learned potential PET-OMat, first guess at the structure, which DFT may not use (12 atoms): 11 s on 4 vCPUs (AMD EPYC).", "The learned potential PET-OMat, screening and relaxations of candidate slabs, 3 runs (at most 112 atoms): from 64 s (1 face) to 6.0 min (13 faces) on 16 vCPUs (AMD EPYC), summing to 8.3 min.", "r²SCAN relaxation in a fixed cell, 6 runs (cell with vacuum): from 34 s (24 atoms, 49 k-points, 6 steps) to 4.8 min (72 atoms, 20 k-points, 5 steps) on 16 vCPUs, summing to 13 min.", "r²SCAN single point, 11 runs: from 19 s (24 atoms, 100 k-points, cell with vacuum) to 6.3 min (72 atoms, 35 k-points, cell with vacuum) on 16 vCPUs, summing to 25 min.", "Together these used 12 vCPU-hours.", "These runs were for 6 cuts of its faces together."]}}